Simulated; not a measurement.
{"subject": "A step of wet etching: the Hf–O bond of HfF₃–OHf(OH)₃, attacked in water by HF with H₃O⁺, with 3 further water molecules", "context": "The cluster is a free molecule that stands for one site of HfO₂, with no lattice to hold it. A metal starts with at most four neighbours here, fewer than it has in many solids, and so may react far more easily than its film. Its levels include its uptake of water, which is taken to be fast, so they aren't like for like with a nonmetal's. It can take up only the case's own few waters, which it shares with any second metal, so it may still have too few. The etchant is met in acidified HF. Clusters and etchants are crossed systematically, so this needn't be a workable etch, and one step's rate isn't a film's etch rate.", "cluster_smiles": "[OH][Hf]([OH])([OH])[O:2][Hf:1]([F])([F])[F]", "etchant_smiles": "[FH:3].[OH3+]", "numbered_atoms": "1 is the centre, 2 leaves it, and 3 or an atom like it attacks. Protons on N, O, S and halogens are free to move, so the names are of the starting forms.", "total_charge": 1, "method": {"search": "A learned potential (OrbMol-v2), with a correction for the solvent that we fitted to DFT, searched at random for the complexes, intermediates and saddles, with protons passing directly or by way of the other molecules. It kept only paths on which the named etchant breaks the named bond, though a water may bind the centre too, and which leave the cluster's other bonds whole. So an attack by another of the molecules, on another bond or on a capping group may be faster. It also left out structures with a further bridge to a metal, which can be much lower. Most of that search ran on a quicker network that we taught to copy the potential, which then refined the lowest. A second search tried more of the waters on each metal, and other ways of sharing them and their protons, at the minima and saddles of the likelier paths, and a third did so again at those that then seemed to decide the barrier. DFT converged those that seemed clearly lower, and ωB97M-V chose among them. B3LYP-D4 binds each of a metal's ligands about 10 kJ/mol more weakly than ωB97M-V. That, and its liking for H₃O⁺, were then allowed for in choosing those forms, the paths and the side wells. All structures are closed shells, so no path by way of radicals, or of the solid's own electrons and holes, was searched.", "structures_and_vibrations": "B3LYP-D4 in PySCF, in a C-PCM continuum of water with SMD's radii (but at least 2 Å for metals), then converged the lowest candidates, followed each saddle downhill to both its ends by relaxations in short steps, and gave the vibrations, by differences of its forces. Its basis is def2-SVP on H to F, and def2-TZVP on heavier atoms without the main groups' f functions, with diffuse functions on N, chalcogens and halogens. Every structure, vibration and energy here is from DFT or beyond. ", "energies": "Final energies are single points by PySCF, in the def2-TZVPD basis with density fitting, in SMD's continuum of water at 25 °C, with SMD18's radii for Br and I and at least 2 Å for each metal. Elements past Kr have def2's scalar-relativistic core potentials, and there is no other relativity, no spin–orbit coupling and no counterpoise correction. The second continuum is C-PCM, with 1.2 times the van der Waals radii (1.32 Å for H, and at least 2.4 Å for metals) and no surface tensions. The values in a vacuum are on the same structures. There most ions with two or more negative charges don't bind their last electrons, which only the basis holds in. CCSD(T) is a composite estimate of its basis limit in a vacuum, with ωB97M-V's solvation energy added: Hartree–Fock in quadruple zeta, MP2's correlation extrapolated from triple and quadruple zeta (both by PySCF), and Psi4's DLPNO-CCSD(T) less its local MP2 in triple zeta, with its normal cut-offs, but for a tight one on pairs and looser ones on triples. The bases are jun-cc-pV(n+d)Z for H, B to F and Al to Cl, cc-pwCVnZ for the d block, and aug-cc-pwCVnZ less its highest diffuse shell for the heavier p block, with core potentials from Cu on. The d block's outer cores and the heavier p block's d shells are correlated, and other cores are frozen. On 14 small reactions of ours, the local approximation was 0.014 eV (0.6% of their mean size) from canonical CCSD(T) on average, and at most 0.04 eV (3%), and bound every complex a little too weakly.", "charges_and_bond_orders": "Charges, Wiberg's bond orders (both in intrinsic atomic orbitals) and frontier levels are ωB97M-V's in SMD. Atoms are numbered by their lines in that point's own structure, and angles are in degrees.", "free_energies": "A free energy adds to each method's energy the zero-point and thermal terms of a rigid rotor and harmonic oscillator, with Grimme's free-rotor entropy for soft modes, at 1 mol/L. Each state is the lowest arrangement that was found for it, with no symmetry number or entropy of conformers, so values are for one bond. Changes of conformer and of hydrogen bonds, the moves of protons away from an intermediate's centre or within the reactants' and products' complexes, and a metal's uptake of water are all taken to be fast.", "barriers_and_rates": "The barrier is the largest rise in free energy along the path, from the separate reactants, their complex, or any intermediate that is reached before that rise's top. B3LYP-D4, with estimated thermal terms, judges which minima off the path are so reached. But where such a minimum seemed deep enough to raise the barrier, and its way in lay within about 30 kJ/mol of that top, ωB97M-V at 25 °C settles it for all methods. Every method's barrier is along the path that is lowest by ωB97M-V, which needn't be its own lowest. Rates are Eyring's, with no tunnelling or recrossing. The continuum is that of pure water at 25 °C at every temperature, which is a rough stand-in for a hot or concentrated bath, and its own entropy is counted in the energy. Bringing molecules together costs a gas's entropy here, so a barrier from the separate reactants probably grows too fast with temperature, by roughly 15 kJ/mol in 100 K, and these rates give no reliable activation energy."}, "known_errors": "These calculations missed their check against measurements, in every method. On 31 measured rates of molecules in water, ωB97M-V's barriers are 13 kJ/mol (17%) off on average, which is over a hundredfold in rate. It orders 49 of 53 clearly different pairs of molecules' rates rightly, but its differences are about as far off as the measured ones are large. Against 19 etch rates of Si, Ge and their compounds, each taken as one site's barrier, it's 27 kJ/mol (30%) off, and orders only 16 of 21 clear pairs rightly, so it doesn't predict selectivities. Its 22 activation energies are 30 kJ/mol (51%) too low on average. No molecule tested an oxidation, fluoride's attack on Si, or any bond of Si or Ge but Si–O, and nothing tested HfO₂, ZrO₂, a low-k film or any III–V compound but AlN. For metals, ωB97M-V's barriers are 15 kJ/mol (29%) too low on average for eight exchanges on dissolved Al and Ga. Against nine etch rates of metals' oxides they are 44 (54%) too low, and order only 8 of 14 clear pairs rightly. In our own tests, three new searches in place of the one, with an earlier and less thorough way of following them up, moved 102 barriers by 4 kJ/mol (6%) on average, 13 of them by over 10, and by at most 26. Converging and vibrating the structures again in a triple-zeta basis on every atom moved 21 smaller cases' barriers by 1.2 kJ/mol (1.4%) on average, and by at most 4. The forces leave out the grid's response. Adding it, on a finer grid, moved 34 structures' free energies by 0.3 kJ/mol on average (0.4% of a typical barrier), and by at most 3.", "separate_reactants": {"about": "The zero of every level is the cluster alone at 1 mol/L, and the etchant together with its waters at 1 mol/L, each in the continuum. That leaves out the coming together of HF and H₃O⁺ from a dilute bath, whose free energy is +21 kJ/mol by ωB97M-V at 1 mol/L, from three waters round each. Its metal has taken up no more water there, so the other levels include any that it then binds.", "cluster": {"centre": "Hf6", "centre's_charge": 2.06, "centre's_neighbours": [{"atoms": "Hf6–O5", "group": "O(Hf), which leaves", "length_ang": 1.922, "bond_order": 1.01, "charge": -0.85, "hydrogen_bonds_accepted": 0}, {"atoms": "Hf6–F7", "group": "F", "length_ang": 1.956, "bond_order": 0.73, "charge": -0.57, "hydrogen_bonds_accepted": 0, "angle_from_the_leaving_atom": 108}, {"atoms": "Hf6–F8", "group": "F", "length_ang": 1.958, "bond_order": 0.73, "charge": -0.56, "hydrogen_bonds_accepted": 0, "angle_from_the_leaving_atom": 108}, {"atoms": "Hf6–F9", "group": "F", "length_ang": 1.957, "bond_order": 0.73, "charge": -0.56, "hydrogen_bonds_accepted": 0, "angle_from_the_leaving_atom": 107}], "highest_filled_eV": -11.268, "lowest_empty_eV": 0.466, "imaginary_modes_counted_as_real_per_cm": ["18i"]}, "etchant_with_its_waters": {"molecules": "HF + H₃O⁺ + 3 H₂O", "highest_filled_eV": -12.274, "imaginary_modes_counted_as_real_per_cm": ["30i"]}}, "mechanism": "binding first: the metal takes a new group, beside its waters or in place of one, and the bond breaks afterwards", "lowest_path_found": [{"point": "the reactants' complex", "molecules": "Hf₂H₁₃O₈F₃²⁺ + F⁻", "free_energy_at_25_C_kJ_per_mol": {"ωB97M-V": -167.1, "PBE0-D3(BJ)": -128.6, "r²SCAN-D4": -149.8, "LC-ωPBE-D3(BJ)": -155.5, "ωB97M-V in C-PCM": -197.6}, "energy_without_thermal_terms_by_ωB97M-V_kJ_per_mol": -246.5, "centre": "Hf6", "centre's_charge": 1.84, "centre's_neighbours": [{"atoms": "Hf6–O5", "group": "O(Hf), which leaves", "length_ang": 1.974, "bond_order": 0.87, "charge": -0.8, "hydrogen_bonds_accepted": 0}, {"atoms": "Hf6–F7", "group": "F", "length_ang": 2.024, "bond_order": 0.6, "charge": -0.57, "hydrogen_bonds_accepted": 1, "angle_from_the_leaving_atom": 92}, {"atoms": "Hf6–F8", "group": "F", "length_ang": 2.047, "bond_order": 0.54, "charge": -0.59, "hydrogen_bonds_accepted": 1, "angle_from_the_leaving_atom": 98}, {"atoms": "Hf6–F9", "group": "F", "length_ang": 1.99, "bond_order": 0.68, "charge": -0.58, "hydrogen_bonds_accepted": 0, "angle_from_the_leaving_atom": 102}, {"atoms": "Hf6–O11", "group": "OH₂", "length_ang": 2.285, "bond_order": 0.33, "charge": -0.69, "hydrogen_bonds_accepted": 0, "angle_from_the_leaving_atom": 169}, {"atoms": "Hf6–O13", "group": "OH₂", "length_ang": 2.209, "bond_order": 0.41, "charge": -0.72, "hydrogen_bonds_accepted": 0, "angle_from_the_leaving_atom": 85}], "imaginary_modes_counted_as_real_per_cm": ["106i"]}, {"point": "saddle 1", "what": "Between the two ends of its descents, Hf6–F10 forms.", "unstable_mode_per_cm": "126i", "that_mode_mostly_changes": ["Hf6–F10"], "free_energy_at_25_C_kJ_per_mol": {"ωB97M-V": -134.1, "PBE0-D3(BJ)": -89.9, "r²SCAN-D4": -112.7, "LC-ωPBE-D3(BJ)": -122.3, "ωB97M-V in C-PCM": -161.7}, "energy_without_thermal_terms_by_ωB97M-V_kJ_per_mol": -222.1, "centre": "Hf6", "centre's_charge": 1.9, "centre's_neighbours": [{"atoms": "Hf6–O5", "group": "OH(Hf), which leaves", "length_ang": 2.148, "bond_order": 0.49, "charge": -0.8, "hydrogen_bonds_accepted": 0}, {"atoms": "Hf6–O3", "group": "OH₂", "length_ang": 2.289, "bond_order": 0.33, "charge": -0.72, "hydrogen_bonds_accepted": 0, "angle_from_the_leaving_atom": 82}, {"atoms": "Hf6–F7", "group": "F", "length_ang": 1.981, "bond_order": 0.71, "charge": -0.56, "hydrogen_bonds_accepted": 0, "angle_from_the_leaving_atom": 96}, {"atoms": "Hf6–F8", "group": "F", "length_ang": 1.978, "bond_order": 0.71, "charge": -0.56, "hydrogen_bonds_accepted": 0, "angle_from_the_leaving_atom": 96}, {"atoms": "Hf6–F9", "group": "F", "length_ang": 1.978, "bond_order": 0.7, "charge": -0.57, "hydrogen_bonds_accepted": 0, "angle_from_the_leaving_atom": 159}, {"atoms": "Hf6–F10", "group": "F", "length_ang": 2.856, "bond_order": 0.1, "charge": -0.67, "hydrogen_bonds_accepted": 3, "angle_from_the_leaving_atom": 78}, {"atoms": "Hf6–O11", "group": "OH₂", "length_ang": 2.254, "bond_order": 0.36, "charge": -0.72, "hydrogen_bonds_accepted": 0, "angle_from_the_leaving_atom": 87}]}, {"point": "intermediate 1", "what": "an intermediate with the bond whole, and a new group other than water on the metal", "molecules": "Hf₂H₁₁O₇F₄⁺ + H₂O", "free_energy_at_25_C_kJ_per_mol": {"ωB97M-V": -207.1, "PBE0-D3(BJ)": -165.1, "r²SCAN-D4": -183.9, "LC-ωPBE-D3(BJ)": -196.5, "ωB97M-V in C-PCM": -239.7}, "energy_without_thermal_terms_by_ωB97M-V_kJ_per_mol": -293.8, "centre": "Hf6", "centre's_charge": 1.9, "centre's_neighbours": [{"atoms": "Hf6–O5", "group": "OH(Hf), which leaves", "length_ang": 2.177, "bond_order": 0.45, "charge": -0.81, "hydrogen_bonds_accepted": 0}, {"atoms": "Hf6–F7", "group": "F", "length_ang": 1.984, "bond_order": 0.7, "charge": -0.57, "hydrogen_bonds_accepted": 0, "angle_from_the_leaving_atom": 171}, {"atoms": "Hf6–F8", "group": "F", "length_ang": 2.036, "bond_order": 0.57, "charge": -0.58, "hydrogen_bonds_accepted": 1, "angle_from_the_leaving_atom": 85}, {"atoms": "Hf6–F9", "group": "F", "length_ang": 2.019, "bond_order": 0.6, "charge": -0.58, "hydrogen_bonds_accepted": 1, "angle_from_the_leaving_atom": 85}, {"atoms": "Hf6–F10", "group": "F", "length_ang": 1.977, "bond_order": 0.71, "charge": -0.57, "hydrogen_bonds_accepted": 0, "angle_from_the_leaving_atom": 94}, {"atoms": "Hf6–O13", "group": "OH₂", "length_ang": 2.241, "bond_order": 0.37, "charge": -0.72, "hydrogen_bonds_accepted": 0, "angle_from_the_leaving_atom": 86}]}, {"point": "saddle 2", "what": "Between the two ends of its descents, Hf6–O5 breaks.", "unstable_mode_per_cm": "92i", "that_mode_mostly_changes": ["O5–Hf6"], "free_energy_at_25_C_kJ_per_mol": {"ωB97M-V": -162.8, "PBE0-D3(BJ)": -116.2, "r²SCAN-D4": -140.4, "LC-ωPBE-D3(BJ)": -148.4, "ωB97M-V in C-PCM": -206.9}, "energy_without_thermal_terms_by_ωB97M-V_kJ_per_mol": -246.2, "centre": "Hf6", "centre's_charge": 1.9, "centre's_neighbours": [{"atoms": "Hf6–O5", "group": "OH(Hf), which leaves", "length_ang": 2.902, "bond_order": 0.12, "charge": -0.81, "hydrogen_bonds_accepted": 1}, {"atoms": "Hf6–F7", "group": "F", "length_ang": 1.983, "bond_order": 0.67, "charge": -0.59, "hydrogen_bonds_accepted": 0, "angle_from_the_leaving_atom": 75}, {"atoms": "Hf6–F8", "group": "F", "length_ang": 1.985, "bond_order": 0.69, "charge": -0.58, "hydrogen_bonds_accepted": 0, "angle_from_the_leaving_atom": 134}, {"atoms": "Hf6–F9", "group": "F", "length_ang": 1.987, "bond_order": 0.69, "charge": -0.57, "hydrogen_bonds_accepted": 0, "angle_from_the_leaving_atom": 142}, {"atoms": "Hf6–F10", "group": "F", "length_ang": 2.03, "bond_order": 0.57, "charge": -0.57, "hydrogen_bonds_accepted": 1, "angle_from_the_leaving_atom": 81}, {"atoms": "Hf6–O11", "group": "OH₂", "length_ang": 2.317, "bond_order": 0.32, "charge": -0.71, "hydrogen_bonds_accepted": 0, "angle_from_the_leaving_atom": 58}, {"atoms": "Hf6–O13", "group": "OH₂", "length_ang": 2.263, "bond_order": 0.37, "charge": -0.72, "hydrogen_bonds_accepted": 0, "angle_from_the_leaving_atom": 67}]}, {"point": "the products' complex", "molecules": "HfH₉O₆⁺ + HfH₄O₂F₄", "free_energy_at_25_C_kJ_per_mol": {"ωB97M-V": -197.4, "PBE0-D3(BJ)": -157.8, "r²SCAN-D4": -177.4, "LC-ωPBE-D3(BJ)": -188.8, "ωB97M-V in C-PCM": -243.2}, "energy_without_thermal_terms_by_ωB97M-V_kJ_per_mol": -270.0, "centre": "Hf6", "centre's_charge": 1.9, "centre's_neighbours": [{"atoms": "Hf6–O5", "group": "OH(Hf), which leaves", "length_ang": 4.218, "bond_order": 0, "charge": -0.8, "hydrogen_bonds_accepted": 1}, {"atoms": "Hf6–F7", "group": "F", "length_ang": 1.979, "bond_order": 0.7, "charge": -0.57, "hydrogen_bonds_accepted": 0}, {"atoms": "Hf6–F8", "group": "F", "length_ang": 1.99, "bond_order": 0.67, "charge": -0.59, "hydrogen_bonds_accepted": 0}, {"atoms": "Hf6–F9", "group": "F", "length_ang": 1.979, "bond_order": 0.7, "charge": -0.57, "hydrogen_bonds_accepted": 0}, {"atoms": "Hf6–F10", "group": "F", "length_ang": 2.039, "bond_order": 0.56, "charge": -0.57, "hydrogen_bonds_accepted": 1}, {"atoms": "Hf6–O11", "group": "OH₂", "length_ang": 2.227, "bond_order": 0.39, "charge": -0.72, "hydrogen_bonds_accepted": 0}, {"atoms": "Hf6–O13", "group": "OH₂", "length_ang": 2.203, "bond_order": 0.42, "charge": -0.72, "hydrogen_bonds_accepted": 0}]}], "barrier": {"at_25_C_kJ_per_mol": {"ωB97M-V": 44.3, "PBE0-D3(BJ)": 48.9, "r²SCAN-D4": 43.6, "LC-ωPBE-D3(BJ)": 48.1, "ωB97M-V in C-PCM": 35.8}, "range_over_the_methods_kJ_per_mol": 13.1, "that_range_as_percent_of_ωB97M-V's_barrier": 30, "by_ωB97M-V_it_runs": "from intermediate 1 to saddle 2", "its_parts_by_ωB97M-V_kJ_per_mol": {"energy_in_a_vacuum": 103.8, "the_continuum": -56.3, "zero_point_energy": -2.7, "thermal_enthalpy": 0.3, "minus_T_times_entropy": -0.8}, "the_same_rise_by_the_structures'_B3LYP-D4_kJ_per_mol": 49.8}, "rates": [{"celsius": 25, "barrier_by_ωB97M-V_kJ_per_mol": 44.3, "log10_of_the_rate_per_second_with_1_mol_per_L_of_etchant_with_its_parts_together": {"ωB97M-V": 5.0, "PBE0-D3(BJ)": 4.2, "r²SCAN-D4": 5.2, "LC-ωPBE-D3(BJ)": 4.4, "ωB97M-V in C-PCM": 6.5}}, {"celsius": 80, "barrier_by_ωB97M-V_kJ_per_mol": 44.1, "log10_of_the_rate_per_second_with_1_mol_per_L_of_etchant_with_its_parts_together": {"ωB97M-V": 6.3, "PBE0-D3(BJ)": 5.7, "r²SCAN-D4": 6.4, "LC-ωPBE-D3(BJ)": 5.8, "ωB97M-V in C-PCM": 7.4}}], "another_path": {"mechanism": "binding first: the metal takes a new group, beside its waters or in place of one, and the bond breaks afterwards", "points": ["the reactants' complex", "saddle 1", "intermediate 1", {"point": "saddle 3", "what": "Between the two ends of its descents, H20 moves from O4 to O11 and H21 moves from O11 to O5.", "unstable_mode_per_cm": "638i", "that_mode_mostly_changes": ["O5–H21", "O11–H21"], "free_energy_at_25_C_kJ_per_mol": {"ωB97M-V": -154.9, "PBE0-D3(BJ)": -121.3, "r²SCAN-D4": -143.6, "LC-ωPBE-D3(BJ)": -148.1, "ωB97M-V in C-PCM": -182.1}, "energy_without_thermal_terms_by_ωB97M-V_kJ_per_mol": -235.4, "centre": "Hf6", "centre's_charge": 1.92, "centre's_neighbours": [{"atoms": "Hf6–O5", "group": "OH(Hf), which leaves", "length_ang": 2.301, "bond_order": 0.33, "charge": -0.76, "hydrogen_bonds_accepted": 1}, {"atoms": "Hf6–F7", "group": "F", "length_ang": 1.989, "bond_order": 0.67, "charge": -0.59, "hydrogen_bonds_accepted": 0, "angle_from_the_leaving_atom": 90}, {"atoms": "Hf6–F8", "group": "F", "length_ang": 2.038, "bond_order": 0.56, "charge": -0.57, "hydrogen_bonds_accepted": 1, "angle_from_the_leaving_atom": 84}, {"atoms": "Hf6–F9", "group": "F", "length_ang": 1.978, "bond_order": 0.7, "charge": -0.57, "hydrogen_bonds_accepted": 0, "angle_from_the_leaving_atom": 86}, {"atoms": "Hf6–F10", "group": "F", "length_ang": 1.971, "bond_order": 0.73, "charge": -0.56, "hydrogen_bonds_accepted": 0, "angle_from_the_leaving_atom": 174}, {"atoms": "Hf6–O13", "group": "OH₂", "length_ang": 2.211, "bond_order": 0.4, "charge": -0.73, "hydrogen_bonds_accepted": 0, "angle_from_the_leaving_atom": 82}], "other_changing_bonds": [{"atoms": "Hf2–O5", "length_ang": 2.407, "bond_order": 0.27}, {"atoms": "O4–H20", "length_ang": 1.62, "bond_order": 0.15}, {"atoms": "O5–H21", "length_ang": 1.236, "bond_order": 0.39}, {"atoms": "O11–H21", "length_ang": 1.196, "bond_order": 0.43}]}, {"point": "intermediate 2", "what": "an intermediate with the bond whole, and a new group other than water on the metal", "molecules": "Hf₂H₁₁O₇F₄⁺ + H₂O", "free_energy_at_25_C_kJ_per_mol": {"ωB97M-V": -157.7, "PBE0-D3(BJ)": -122.9, "r²SCAN-D4": -142.1, "LC-ωPBE-D3(BJ)": -148.2, "ωB97M-V in C-PCM": -175.9}, "energy_without_thermal_terms_by_ωB97M-V_kJ_per_mol": -245.0, "centre": "Hf6", "centre's_charge": 1.92, "centre's_neighbours": [{"atoms": "Hf6–O5", "group": "OH₂(Hf), which leaves", "length_ang": 2.361, "bond_order": 0.27, "charge": -0.68, "hydrogen_bonds_accepted": 0}, {"atoms": "Hf6–F7", "group": "F", "length_ang": 1.985, "bond_order": 0.68, "charge": -0.59, "hydrogen_bonds_accepted": 0, "angle_from_the_leaving_atom": 85}, {"atoms": "Hf6–F8", "group": "F", "length_ang": 1.962, "bond_order": 0.74, "charge": -0.55, "hydrogen_bonds_accepted": 0, "angle_from_the_leaving_atom": 175}, {"atoms": "Hf6–F9", "group": "F", "length_ang": 1.975, "bond_order": 0.7, "charge": -0.57, "hydrogen_bonds_accepted": 0, "angle_from_the_leaving_atom": 86}, {"atoms": "Hf6–F10", "group": "F", "length_ang": 2.028, "bond_order": 0.57, "charge": -0.57, "hydrogen_bonds_accepted": 1, "angle_from_the_leaving_atom": 82}, {"atoms": "Hf6–O13", "group": "OH₂", "length_ang": 2.198, "bond_order": 0.42, "charge": -0.72, "hydrogen_bonds_accepted": 0, "angle_from_the_leaving_atom": 81}]}, {"point": "saddle 4", "what": "Between the two ends of its descents, Hf6–O5 breaks.", "unstable_mode_per_cm": "76i", "that_mode_mostly_changes": ["O5–Hf6"], "free_energy_at_25_C_kJ_per_mol": {"ωB97M-V": -157.2, "PBE0-D3(BJ)": -109.6, "r²SCAN-D4": -134.5, "LC-ωPBE-D3(BJ)": -142.5, "ωB97M-V in C-PCM": -195.7}, "energy_without_thermal_terms_by_ωB97M-V_kJ_per_mol": -233.2, "centre": "Hf6", "centre's_charge": 1.89, "centre's_neighbours": [{"atoms": "Hf6–O5", "group": "OH₂(Hf), which leaves", "length_ang": 2.828, "bond_order": 0.12, "charge": -0.67, "hydrogen_bonds_accepted": 0}, {"atoms": "Hf6–O4", "group": "OH₂", "length_ang": 2.235, "bond_order": 0.4, "charge": -0.67, "hydrogen_bonds_accepted": 0, "angle_from_the_leaving_atom": 138}, {"atoms": "Hf6–F7", "group": "F", "length_ang": 1.991, "bond_order": 0.67, "charge": -0.58, "hydrogen_bonds_accepted": 0, "angle_from_the_leaving_atom": 148}, {"atoms": "Hf6–F8", "group": "F", "length_ang": 2.033, "bond_order": 0.56, "charge": -0.57, "hydrogen_bonds_accepted": 1, "angle_from_the_leaving_atom": 81}, {"atoms": "Hf6–F9", "group": "F", "length_ang": 2.021, "bond_order": 0.6, "charge": -0.61, "hydrogen_bonds_accepted": 0, "angle_from_the_leaving_atom": 64}, {"atoms": "Hf6–F10", "group": "F", "length_ang": 1.987, "bond_order": 0.67, "charge": -0.59, "hydrogen_bonds_accepted": 0, "angle_from_the_leaving_atom": 82}, {"atoms": "Hf6–O13", "group": "OH₂", "length_ang": 2.212, "bond_order": 0.42, "charge": -0.71, "hydrogen_bonds_accepted": 0, "angle_from_the_leaving_atom": 67}], "other_imaginary_modes_counted_as_real_per_cm": ["7i"]}, "the products' complex"], "barrier_at_25_C_kJ_per_mol": {"ωB97M-V": 52.3, "PBE0-D3(BJ)": 55.5, "r²SCAN-D4": 49.4, "LC-ωPBE-D3(BJ)": 54.0, "ωB97M-V in C-PCM": 63.9}}, "other_minima": [{"point": "intermediate 3", "what": "an intermediate with the bond whole, and a new group other than water on the metal", "molecules": "Hf₂H₁₁O₇F₄⁺ + H₂O", "free_energy_at_25_C_kJ_per_mol": {"ωB97M-V": -197.6, "PBE0-D3(BJ)": -154.7, "r²SCAN-D4": -176.7, "LC-ωPBE-D3(BJ)": -182.9, "ωB97M-V in C-PCM": -233.6}, "energy_without_thermal_terms_by_ωB97M-V_kJ_per_mol": -285.0, "centre": "Hf6", "centre's_charge": 1.82, "centre's_neighbours": [{"atoms": "Hf6–O5", "group": "O(Hf), which leaves", "length_ang": 1.986, "bond_order": 0.84, "charge": -0.81, "hydrogen_bonds_accepted": 0}, {"atoms": "Hf6–F7", "group": "F", "length_ang": 2.055, "bond_order": 0.54, "charge": -0.59, "hydrogen_bonds_accepted": 1, "angle_from_the_leaving_atom": 90}, {"atoms": "Hf6–F8", "group": "F", "length_ang": 1.994, "bond_order": 0.67, "charge": -0.59, "hydrogen_bonds_accepted": 0, "angle_from_the_leaving_atom": 102}, {"atoms": "Hf6–F9", "group": "F", "length_ang": 2.054, "bond_order": 0.53, "charge": -0.59, "hydrogen_bonds_accepted": 1, "angle_from_the_leaving_atom": 98}, {"atoms": "Hf6–F10", "group": "F", "length_ang": 2.034, "bond_order": 0.58, "charge": -0.59, "hydrogen_bonds_accepted": 1, "angle_from_the_leaving_atom": 92}, {"atoms": "Hf6–O13", "group": "OH₂", "length_ang": 2.311, "bond_order": 0.31, "charge": -0.7, "hydrogen_bonds_accepted": 0, "angle_from_the_leaving_atom": 175}]}], "ways_into_side_wells": [{"from": "intermediate 1", "to": "intermediate 3", "point": "saddle 5", "what": "Between the two ends of its descents, H21 moves from O5 to O11 and H26 moves from O11 to O14.", "unstable_mode_per_cm": "86i", "that_mode_mostly_changes": ["O14–H26", "O5–H21"], "free_energy_at_25_C_kJ_per_mol": {"ωB97M-V": -167.3, "PBE0-D3(BJ)": -130.3, "r²SCAN-D4": -153.4, "LC-ωPBE-D3(BJ)": -157.3, "ωB97M-V in C-PCM": -200.1}, "energy_without_thermal_terms_by_ωB97M-V_kJ_per_mol": -247.8, "centre": "Hf6", "centre's_charge": 1.85, "centre's_neighbours": [{"atoms": "Hf6–O5", "group": "O(Hf), which leaves", "length_ang": 2.073, "bond_order": 0.63, "charge": -0.85, "hydrogen_bonds_accepted": 1}, {"atoms": "Hf6–F7", "group": "F", "length_ang": 2.066, "bond_order": 0.52, "charge": -0.59, "hydrogen_bonds_accepted": 1, "angle_from_the_leaving_atom": 89}, {"atoms": "Hf6–F8", "group": "F", "length_ang": 2.004, "bond_order": 0.64, "charge": -0.6, "hydrogen_bonds_accepted": 0, "angle_from_the_leaving_atom": 92}, {"atoms": "Hf6–F9", "group": "F", "length_ang": 1.989, "bond_order": 0.68, "charge": -0.58, "hydrogen_bonds_accepted": 0, "angle_from_the_leaving_atom": 98}, {"atoms": "Hf6–F10", "group": "F", "length_ang": 2.016, "bond_order": 0.63, "charge": -0.61, "hydrogen_bonds_accepted": 0, "angle_from_the_leaving_atom": 166}, {"atoms": "Hf6–O13", "group": "OH₂", "length_ang": 2.258, "bond_order": 0.36, "charge": -0.72, "hydrogen_bonds_accepted": 0, "angle_from_the_leaving_atom": 84}], "other_changing_bonds": [{"atoms": "O5–H21", "length_ang": 1.48, "bond_order": 0.2}, {"atoms": "O11–H21", "length_ang": 1.059, "bond_order": 0.6}, {"atoms": "O11–H26", "length_ang": 1.051, "bond_order": 0.61}, {"atoms": "O14–H26", "length_ang": 1.496, "bond_order": 0.21}]}], "net_reaction": {"about": "That bond's reaction with the neutral reagent, between separate molecules in the continuum with no explicit water, each at 1 mol/L but for water, which is pure. Against eight measured equilibria, ωB97M-V's net reactions are 28 kJ/mol (109%) too favourable for the four in which HF replaces a borate's OH, and 6 (47%) off on average for the rest. Against the NBS tables (Wagman et al., J. Phys. Chem. Ref. Data 11, Suppl. 2, 1982), ωB97M-V in SMD hydrates a lone HF 14 kJ/mol (43%) too weakly, and a water 4 kJ/mol (16%) too strongly, which by itself makes the side with HF too high.", "smiles": "F + [OH][Hf]([OH])([OH])[O][Hf]([F])([F])[F] >> [F][Hf]([F])([F])[F] + [OH][Hf]([OH])([OH])[OH]", "free_energy_at_25_C_kJ_per_mol": {"ωB97M-V": -31.5, "PBE0-D3(BJ)": -28.8, "r²SCAN-D4": -33.5, "LC-ωPBE-D3(BJ)": -33.6, "CCSD(T)": -25.4, "ωB97M-V in C-PCM": -17.9}, "energy_without_thermal_terms_by_ωB97M-V_kJ_per_mol": -18.7}, "other_saddles_or_held_points": {"about": "These are the structures' own B3LYP-D4 energies, with no thermal terms, above the reactants' complex. None is on the paths above.", "list": [{"between": ["the reactants' complex", "intermediate 3"], "is_a_saddle": true, "energy_kJ_per_mol": 33.8, "changing_bonds_ang": ["Hf–F 2.82"]}]}, "starts_in_the_search": 10625, "doubts": ["Some of these results are doubtful; see the notes after them."], "series": ["MF₃–OM(OH)₃, in which what changes is the element M", "HfF₃–OHf(OH)₃ with each etchant"], "structures_ang": {"the separate cluster": ["O 0.570 2.279 -0.109", "Hf -0.566 0.738 -0.627", "O -0.339 0.314 -2.553", "O -2.470 1.109 -0.211", "O 0.005 -0.851 0.437", "Hf 1.151 -1.967 1.503", "F 2.471 -0.810 2.366", "F 2.003 -3.261 0.305", "F 0.029 -2.851 2.841", "H 0.276 3.171 0.126", "H 0.057 0.878 -3.232", "H -3.187 1.251 -0.846"], "the reactants' complex": ["O -2.806 1.347 -1.460", "Hf -1.385 0.954 -0.177", "O -0.056 2.560 -0.662", "O -0.178 0.791 1.728", "O -0.220 -0.299 -1.125", "Hf 1.009 -1.765 -0.640", "F -0.471 -2.799 0.275", "F 1.548 -1.102 1.220", "F 0.957 -2.922 -2.259", "F 2.186 2.003 -1.302", "O 2.747 -3.162 -0.140", "O -2.596 2.127 1.335", "O 2.574 -0.440 -1.460", "O -2.377 -0.893 0.636", "H -3.675 1.713 -1.661", "H -0.109 3.440 -0.259", "H 0.528 0.094 1.669", "H -2.820 -0.875 1.501", "H -2.416 2.262 2.279", "H -3.480 2.482 1.150", "H 3.374 -3.017 0.587", "H 0.959 2.341 -0.941", "H -0.627 0.667 2.580", "H 2.439 0.581 -1.403", "H 3.514 -0.633 -1.320", "H 3.173 -3.767 -0.770", "H -1.794 -1.690 0.617"], "saddle 1": ["O 2.230 0.784 1.586", "Hf 1.536 -0.163 -0.395", "O -2.392 1.256 1.673", "O 0.696 1.780 -0.828", "O -0.214 -0.500 0.816", "Hf -2.322 -0.672 0.441", "F -2.800 -1.383 2.227", "F -2.296 -2.569 -0.118", "F -4.139 -0.172 -0.161", "F -1.737 1.909 -0.634", "O -1.815 -0.441 -1.743", "O 0.717 -1.050 -1.998", "O 2.173 -2.081 0.562", "O 3.351 0.155 -0.994", "H 1.592 1.212 2.182", "H 2.947 -2.558 0.217", "H 1.021 2.300 -1.581", "H -0.339 1.891 -0.760", "H 1.129 -1.228 -2.854", "H -0.033 -0.582 1.767", "H -0.885 -0.747 -1.973", "H -3.228 1.502 2.102", "H -2.212 1.912 0.950", "H 1.504 -2.748 0.793", "H 3.024 1.344 1.579", "H -1.806 0.531 -1.868", "H 4.301 0.316 -0.989"], "intermediate 1": ["O 0.482 1.407 1.488", "Hf -1.099 0.897 0.359", "O -2.804 0.047 -0.908", "O -0.356 1.932 -1.415", "O -0.105 -0.759 -0.572", "Hf 1.406 -2.182 0.084", "F 2.889 -3.241 0.868", "F 0.131 -2.532 1.632", "F 2.505 -1.434 -1.435", "F 0.675 -3.665 -1.001", "O 1.947 1.125 -2.304", "O -2.379 2.281 0.819", "O 2.218 -0.496 1.316", "O -1.704 -0.644 1.844", "H 0.570 2.122 2.133", "H -3.723 0.306 -0.728", "H 0.540 1.635 -1.798", "H -1.083 -1.419 1.893", "H -0.253 -0.808 -1.531", "H -0.404 2.900 -1.461", "H 2.032 1.129 -3.270", "H -2.819 -0.888 -1.171", "H -3.164 2.838 0.803", "H 2.637 -0.695 2.168", "H 1.604 0.300 1.458", "H 2.146 0.204 -2.027", "H -1.887 -0.359 2.755"], "saddle 2": ["O -0.265 -1.635 1.460", "Hf 0.248 -1.420 -0.485", "O -1.286 -3.055 -0.926", "O -1.548 -0.101 -0.882", "O 1.156 0.380 -0.204", "Hf 0.234 2.576 1.454", "F 2.212 2.709 1.480", "F -0.304 4.454 1.103", "F -0.055 3.103 3.348", "F -1.561 1.820 0.884", "O 0.547 2.802 -0.830", "O 1.775 -2.597 -0.642", "O 0.392 0.631 2.601", "O 0.207 -1.356 -2.765", "H -0.133 -2.432 1.993", "H -1.591 -3.213 -1.836", "H -1.648 0.648 -0.238", "H 1.010 -1.559 -3.274", "H 2.115 0.400 -0.062", "H -2.419 -0.519 -0.978", "H 0.763 1.870 -1.080", "H -2.063 -3.149 -0.350", "H 2.494 -3.188 -0.883", "H 0.134 -0.264 2.211", "H 0.060 0.657 3.512", "H -0.207 3.090 -1.369", "H -0.264 -0.651 -3.240"], "the products' complex": ["O 0.194 -1.283 1.285", "Hf 0.417 -1.406 -0.733", "O -1.265 -2.984 -0.733", "O -1.353 -0.060 -1.036", "O 1.601 0.228 -0.842", "Hf -0.373 2.868 1.790", "F -1.571 3.078 3.351", "F 1.187 3.671 2.729", "F -0.972 4.519 0.877", "F -1.726 1.628 0.900", "O 0.874 2.559 -0.029", "O 1.680 -2.866 -0.932", "O 0.515 0.960 2.441", "O 0.104 -1.501 -2.991", "H -0.294 -1.927 1.817", "H -2.127 -2.754 -0.349", "H -1.558 0.589 -0.308", "H -0.608 -1.001 -3.426", "H 2.547 0.208 -1.048", "H -2.194 -0.376 -1.401", "H 1.171 1.640 -0.356", "H -1.049 -3.875 -0.409", "H 2.113 -3.674 -1.225", "H 0.374 0.045 1.992", "H 1.374 0.940 2.890", "H 0.774 3.131 -0.806", "H 0.163 -2.357 -3.446"], "saddle 3": ["O -0.847 -0.588 1.800", "Hf -0.344 -1.548 0.087", "O -2.040 -0.672 -1.117", "O 1.548 -2.084 0.614", "O 0.582 0.593 -0.505", "Hf -0.233 2.729 -0.235", "F 1.520 3.287 0.522", "F -2.011 1.902 -0.788", "F 0.327 3.014 -2.110", "F -1.092 4.470 0.102", "O 2.729 0.203 0.538", "O -1.305 -3.204 0.279", "O -0.721 1.945 1.774", "O 0.336 -1.987 -2.062", "H -1.439 -0.964 2.468", "H -2.134 0.315 -1.041", "H 1.985 -2.912 0.366", "H 1.282 -1.927 -2.278", "H -0.147 -1.601 -2.811", "H 2.492 -0.771 0.701", "H 1.695 0.519 0.028", "H -2.921 -1.060 -0.995", "H -1.841 -4.002 0.304", "H -0.233 2.275 2.545", "H -0.786 0.921 1.858", "H 2.806 0.632 1.408", "H 0.791 0.512 -1.453"], "intermediate 2": ["O 0.816 -0.458 -2.311", "Hf 1.149 -1.318 -0.484", "O 1.905 0.729 0.057", "O 1.404 -1.569 1.744", "O -0.976 -0.004 0.348", "Hf -1.863 1.951 -0.632", "F -3.583 0.960 -0.665", "F -2.509 3.550 -1.569", "F -2.107 2.607 1.215", "F 0.095 2.478 -0.642", "O -0.234 0.223 2.879", "O -0.189 -2.744 -0.598", "O -1.322 0.879 -2.473", "O 2.862 -2.210 -0.817", "H 1.521 0.020 -2.772", "H 1.296 1.469 -0.202", "H 0.888 -0.947 2.322", "H 3.084 -3.144 -0.941", "H -0.775 0.140 1.324", "H 2.310 -1.601 2.093", "H -0.867 -0.022 3.574", "H 2.173 0.893 0.976", "H -1.119 -2.958 -0.456", "H -0.453 0.314 -2.463", "H -1.992 0.392 -2.978", "H 0.128 1.085 3.142", "H -1.644 -0.714 0.331"], "saddle 4": ["O -1.053 -1.724 -2.515", "Hf -0.399 -2.141 -0.357", "O 0.139 -1.775 1.570", "O 0.998 4.302 0.129", "O -1.150 0.093 -0.099", "Hf 0.311 2.310 0.875", "F 1.348 3.120 2.368", "F 1.855 1.225 0.116", "F -0.366 2.454 -1.024", "F -1.484 2.863 1.521", "O 1.332 -0.950 -1.228", "O -2.274 -2.745 -0.070", "O 0.154 0.662 2.342", "O 0.523 -3.795 -0.734", "H -0.574 -1.062 -3.041", "H 0.676 -2.381 2.101", "H 0.900 4.608 -0.787", "H -1.272 0.583 -0.934", "H -2.010 0.132 0.357", "H 1.613 4.892 0.594", "H 1.600 -0.123 -0.748", "H 0.170 -0.328 2.075", "H -2.835 -3.335 -0.591", "H 0.663 0.759 3.162", "H -1.999 -1.596 -2.698", "H 2.143 -1.439 -1.441", "H 0.990 -4.609 -0.942"], "intermediate 3": ["O -2.485 -0.568 -2.207", "Hf -1.465 0.093 -0.699", "O -0.648 1.976 -1.544", "O -0.877 0.991 1.286", "O 0.337 -0.597 -0.995", "Hf 2.187 -0.125 -0.450", "F 1.975 1.709 -1.353", "F 3.263 -0.839 -1.969", "F 1.715 0.814 1.315", "F 2.390 -1.837 0.628", "O 0.043 -2.519 1.893", "O -3.238 1.408 -0.161", "O 4.272 0.584 0.249", "O -2.012 -1.562 0.625", "H -3.115 -0.880 -2.864", "H -1.021 2.845 -1.326", "H -1.321 0.711 2.102", "H -2.554 -2.281 0.262", "H -3.189 2.164 0.447", "H 0.104 0.962 1.450", "H 0.888 -2.322 1.432", "H 0.344 2.045 -1.520", "H -3.948 1.595 -0.797", "H 5.100 0.217 -0.100", "H 4.456 0.883 1.154", "H 0.032 -3.481 2.015", "H -1.231 -1.984 1.125"], "saddle 5": ["O -1.022 0.698 1.667", "Hf -0.892 0.316 -0.308", "O -1.380 -0.264 -2.434", "O -3.167 0.314 -0.213", "O 1.068 0.024 -0.280", "Hf 2.427 -1.056 0.853", "F 1.157 -2.682 0.741", "F 3.622 0.540 1.056", "F 3.511 -1.774 -0.653", "F 3.408 -2.031 2.318", "O 1.797 2.099 -1.473", "O -1.130 -1.905 -0.156", "O 1.210 -0.300 2.599", "O -0.668 2.197 -1.109", "H -1.820 0.785 2.206", "H -1.806 -1.105 -2.669", "H -3.672 0.293 0.616", "H 2.313 2.706 -0.913", "H -1.905 -2.275 0.295", "H -3.740 -0.042 -0.912", "H 1.699 1.177 -0.960", "H -1.627 0.388 -3.109", "H -0.314 -2.345 0.215", "H 0.307 0.089 2.377", "H 1.119 -0.827 3.408", "H 0.784 2.377 -1.420", "H -1.279 2.601 -1.742"]}, "notes_on_the_results": {"doubts": ["For the reactants' complex: a further imaginary mode of 106i cm⁻¹ remained, though it was pushed along that mode and relaxed again."]}, "run_times": ["search by a learned potential (OrbMol-v2) plus a model of solvation (27 atoms): 818 s on 32 vCPUs (AMD EPYC).", "convergence of saddles, with the descents to their ends, by B3LYP-D4 in C-PCM water, in PySCF, 11 runs (27 atoms): 899 to 1,761 s each on 16 vCPUs (AMD EPYC, Intel Xeon).", "relaxation of the lowest candidates by B3LYP-D4 in C-PCM water, in PySCF, 7 runs (27 atoms): 310 to 850 s each on 16 vCPUs (AMD EPYC, Intel Xeon).", "search by a learned potential (OrbMol-v2) plus a model of solvation, 5 runs (12 to 27 atoms): 88 to 1,425 s each on 16 vCPUs (AMD EPYC, Intel Xeon).", "vibrations by B3LYP-D4 in C-PCM water, in PySCF, 11 runs (27 atoms): 687 to 1,074 s each on 32 vCPUs (AMD EPYC, Intel Xeon).", "def2-TZVPD single points in PySCF, in four functionals in SMD water, and in ωB97M-V also in C-PCM and a vacuum, 16 runs (27 atoms): 812 to 1,415 s each on 8 vCPUs (AMD EPYC, Intel Xeon).", "relaxation of the lowest candidates by B3LYP-D4 in C-PCM water, in PySCF (12 atoms): 713 s on 8 vCPUs (AMD EPYC).", "vibrations by B3LYP-D4 in C-PCM water, in PySCF (12 atoms): 223 s on 16 vCPUs (AMD EPYC).", "relaxation of the lowest candidates by B3LYP-D4 in C-PCM water, in PySCF, 8 runs (2 to 15 atoms): 12 to 189 s each on 4 vCPUs (AMD EPYC, Intel Xeon).", "vibrations by B3LYP-D4 in C-PCM water, in PySCF, 4 runs (2 to 15 atoms): 7 to 311 s each on 4 vCPUs (AMD EPYC).", "search by a learned potential (OrbMol-v2) plus a model of solvation, 3 runs (2 to 9 atoms): 11 to 290 s each on 4 vCPUs (AMD EPYC).", "def2-TZVPD single points in PySCF, in four functionals in SMD water, and in ωB97M-V also in C-PCM and a vacuum, 5 runs (2 to 15 atoms): 11 to 436 s each on 4 vCPUs (AMD EPYC, Intel Xeon)."]}